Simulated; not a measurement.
{"formula": "VAtO5", "space_group": "Cc", "property": "refractive index and optical absorption", "method": {"name": "r²SCAN+rVV10 by independent particles, moved to HSE06's gap, without excitons, local fields, phonons or spin–orbit coupling", "program": "dft", "known_error": "In our tests on 54 crystals with direct gaps over 1.2 eV, it missed the refractive index measured below the gap by 3% on average, while Abbe numbers were about a quarter too high, and absorption near the edge was often only half the measured."}, "notes": ["If p, d or f levels of At form a band edge, spin–orbit coupling mixes them, which can brighten a weak or forbidden transition, though not one that parity forbids, and can shrink the spread between polarisations.", "The onsets share the error of HSE06's gap. In our tests on 25 oxides of early transition metals to which it gave 2 to 4 eV, HSE06 missed the measured gap, mostly an edge of absorption, by 0.4 eV on average, and was usually too wide.", "Coordinates of k are in the reciprocal axes of the conventional cell.", "The remaining notes are on the crystal's structure and ground state.", "Nearly all the compounds of At from which the hull is built are copies of like elements' compounds, so a missing competing phase is likelier than usual.", "Spin–orbit coupling, left out unless a result names it, is strong in At. In our r²SCAN tests it raised four astatides' formation energies by 0.2 eV per At atom, lowered KAtF₄'s by as much, and narrowed the astatides' gaps by up to 0.9 eV.", "The gap in r²SCAN+rVV10 is typically 20 to 30% too narrow, by our tests."], "caution": "Some of these results are doubtful; see the notes after them.", "structure": {"cell": {"a": 9.29, "b": 6.198, "c": 7.09, "beta": 112.91}, "sites": [["V", "4a", 0, -0.0012, 0], ["At", "4a", 0.0149, 0.5416, 0.2617], ["O", "4a", 0.0462, 0.2941, 0.4779], ["O", "4a", 0.0405, 0.0705, 0.7701], ["O", "4a", 0.0334, 0.2959, 0.0626], ["O", "4a", 0.3138, 0.5084, 0.402], ["O", "4a", 0.2972, 0.0376, 0.1519]], "relaxed_in": "r²SCAN+rVV10", "starting_structure": "a guess, made by putting other elements into another crystal's structure, with its cell estimated from like compounds, by learned potentials and a fit to DFT's volumes"}, "values": {"refractive_index_at_long_wavelengths": 2.49, "electronic_permittivity": 6.2, "refractive_index_at_589_nm": 2.7, "refractive_index_at_589_nm_by_polarisation": {"perpendicular to the bc plane": 2.45, "along b": 2.78, "along c": 2.85}, "birefringence_at_long_wavelengths": 0.22, "birefringence_at_589_nm": 0.396, "abbe_number": null, "onset_of_direct_absorption_at_1_per_μm_eV": 2.72, "onset_above_band_gap_eV": 0.03, "onset_of_direct_absorption_at_10_per_μm_eV": 2.86, "direct_absorption_at_589_nm_per_μm": 0, "efficiency_of_an_ideal_solar_cell_0.5_μm_thick_by_direct_absorption_percent": 8.5}, "ground_state": {"method": "r²SCAN+rVV10", "program": "dft", "energy_above_hull_meV_per_atom": 39, "magnetic_order": "none"}, "notes_on_the_results": {"notes": ["Every transition is moved up by 0.96 eV, which makes the least direct gap 2.69 eV, as in HSE06. That is also its band gap.", "The transition across r²SCAN+rVV10's least direct gap, at the zone-boundary point k = (0.5, 0.5, 0), is weak: its Kane energy 2|p|²/m is 0.19 eV, as a mean over polarisations. The first transition at that point whose mean Kane energy is 1 eV or more lies 2.84 eV higher.", "Some polarisation reaches 1 per μm at 2.70 eV, and at 3.06 eV all of them do, a spread of 0.36 eV. The first polarisation lies at 3° from c and the last perpendicular to the bc plane, 89° apart.", "Up to 10 eV, the mean ε₂, smoothed by 0.1 eV, has peaks of 5.9 at 3.8 eV, 5.7 at 4.7 eV, 7.4 at 5.6 eV and 8.0 at 7.1 eV.", "The mean index rises by 0.2506 from 656 to 486 nm, for an Abbe number of 6.8, which doesn't count, since the crystal absorbs at or near those wavelengths.", "Sunlight (AM1.5G) offers 4.1 mA/cm² above the band gap of 2.69 eV, of which a film 500 nm thick on a mirror, with no reflection at its front, absorbs 3.9. With only the radiative loss of a perfect absorber with that gap, a film's efficiency would be 8.5%.", "Spin–orbit coupling, which is left out, narrows the least direct gap by 0.06 eV, and may move the onsets by as much.", "The remaining notes are on the crystal's structure and ground state.", "The crystal's strongest bonds, judged by their lengths, formed layers before its relaxation, and now form a three-dimensional network."]}, "run_times": {"this_property": ["HSE06 single point with band energies (14 atoms, 48 k-points, bands at 6 k-points): 40 s on 16 vCPUs (AMD EPYC).", "r²SCAN+rVV10 single point with independent-particle optics, 2 runs (14 atoms, 84 k-points): 84 s (1 k-point for the optics, 31 empty bands) and 21 min (52 empty bands, k·p interpolation between the k-points) on 4 vCPUs (Intel Xeon).", "Together these used 99 vCPU-minutes."]}}